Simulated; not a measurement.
{"formula": "LaPdAlN", "space_group": "P4/nmm", "property": "optical response and colour of a metal", "method": {"name": "r²SCAN", "program": "dft", "known_error": "In our tests on 21 metals, its reflectance near 633 nm missed the measured one by 4 percentage points in the median, but by 19 to 28 in copper, TiN and AuAl₂, and in an earlier test by 38 in VN."}, "notes": ["The spectrum is that of independent particles, without local fields or spin–orbit coupling. The free electrons' damping isn't calculated, but taken as 0.1 eV. The transitions between bands are smeared by 0.1 eV, and their lifetimes, which would smooth peaks and dips, are left out.", "A reflectance is a flat surface's at normal incidence, and the colour is that of its mirror reflection in daylight. They and ε are means over polarisations. The film is free-standing and has that mean ε, and the sunlight is AM1.5G. The sphere is far smaller than the wavelength, and a value for a range is a mean over photon energy.", "r²SCAN misplaces the f levels of La, so the transitions from or to them are unreliable.", "The lowest plasmon is taken as the first energy at which ε₁ rises through zero with an ε₂ under 2, or under 5 if that zero is sharp. The strongest peak of energy loss can lie far higher. Over 8 eV ε₁ often grazes zero, so the plasmon can be many eV wide, and another zero could have counted. Its energy hasn't been tested against measurement."], "structure": {"origin_choice": 2, "cell": {"a": 3.955, "c": 8.942}, "sites": [["La", "2c", 0.25, 0.25, 0.3581], ["Pd", "2a", 0.75, 0.25, 0], ["Al", "2c", 0.25, 0.25, 0.8341], ["N", "2c", 0.25, 0.25, 0.6252]], "relaxed_in": "r²SCAN", "starting_structure": "a calculated one from the Alexandria database"}, "values": {"unscreened_plasma_energy_of_free_electrons_eV": 4.46, "polarisation_of_plasmon_and_onset": "none, as they are those of the mean ε", "lowest_plasmon_eV": 10.95, "interband_onset_eV": null, "reflectance_percent": {"450 nm": 26, "550 nm": 29, "633 nm": 32, "650 nm": 33}, "permittivity_at_633_nm": {"ε1": 0.42, "ε2": 5.9}, "interband_ε2": {"0.5 eV": 16, "0.75 eV": 7.8, "1 eV": 8.7, "1.25 eV": 7.2, "1.5 eV": 7.6, "2 eV": 5.5, "3 eV": 6.1, "5 eV": 6.7}, "colour_CIELAB": {"L*": 61, "a*": 1, "b*": 5, "C*": 5}, "sunlight_absorbed_by_an_opaque_piece_percent": 54, "daylight_through_a_10_nm_film_percent": 58, "width_of_hyperbolic_range_eV": 0.0, "absorption_of_a_small_sphere_in_water_um2_per_um3": {"400 to 700 nm": 21, "700 to 1350 nm": 15}, "mean_interband_ε2_from_800_to_2500_nm": 8.6}, "ground_state": {"method": "r²SCAN", "program": "dft", "energy_above_hull_meV_per_atom": 49, "magnetic_order": "none"}, "notes_on_the_results": {"notes": ["The free electrons' plasma energy is 4.46 eV (4.5 across c and 4.4 along c). The mean ε₁ first rises through zero at 1.91 eV, but with an ε₂ of 6.1 that is too damped to count as a plasmon. The lowest zero that is sharp, or has little loss, is the plasmon at 10.95 eV.", "Up to 8 eV, the mean ε₂ of the transitions between bands has a local peak of 7.8 at 5.7 eV. It is already over 1 at 0.3 eV, the lowest energy that is looked at, so no onset is given. A clear window, in which it stays under 1 just above the plasmon, is looked for only where the plasmon lies under 5 eV.", "At 633 nm, by axis, ε is −0.53 + 6.8i across c and 2.3 + 4.1i along c. Depending on the polarisation, it reflects 38% across c and 21% along c, a contrast of 17 points.", "Between 0.5 and 5 eV, a small sphere of it in water absorbs with its most prominent peak at 2.36 eV, where its cross-section for each volume is 23 μm² per μm³ and ε is 0.44 + 5.4i for the polarisation that absorbs most. By 5 eV that cross-section has risen further, to 43. The sphere's plasmon needs ε₁ near −3.5 and a small ε₂.", "From 5.79 eV to 7.10 eV, ε₁ is negative for one polarisation and positive for another, and that is the widest of several such stretches. But to count as hyperbolic it has to be larger in size than ε₂ in both, and no such range is 0.05 eV wide. Within that stretch it comes nearest at 6.05 eV, where ε is 1.7 + 6.7i across c and −2.1 + 7.9i along c."]}, "run_times": {"this_property": ["r²SCAN single point with independent-particle optics (8 atoms, 432 k-points, 114 bands, k·p interpolation between the k-points): 71 s on 4 vCPUs (AMD EPYC)."]}}